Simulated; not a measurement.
{"formula": "ZnS", "space_group": "P3m1", "property": "lattice thermal conductivity", "of": {"temperature_K": 300}, "method": {"name": "the phonons' Boltzmann equation with three-phonon, four-phonon and isotope scattering, and wave-like tunnelling between branches, on forces from r²SCAN", "program": "The DFT code, phono3py 4.13 and FourPhonon 1.3, with our own scripts for the force constants", "known_error": "In our test of r²SCAN near 300 K on 44 crystals that are bonded in three dimensions, it lay typically 13% above single crystals' measured values and 50% above polycrystals', and one in ten was off by a factor of 2."}, "notes": ["The conductivity is a mean over directions, for the perfect lattice as it is at 0 K, whether or not that survives to this temperature.", "The force constants were fitted to the forces in 86 randomly displaced supercells, with Born charges found by perturbation theory with r²SCAN.", "The strongest bonds set the cubic forces' share, which says little of a loosely held atom.", "The carriers' medians are weighted by the heat that each mode carries, and that of the free path needn't be the product of the other two. These medians follow whichever modes still carry the heat, so more scattering can raise them.", "Branches are counted from the lowest at each wavevector.", "The phonons' mesh has 507 wavevectors, and a listed mode's share of the heat is that of all its equivalent wavevectors together. The modes nearest Γ also stand for the longer waves that the mesh misses, so their shares, and those of the lowest frequencies, depend on the mesh. The four-phonon rates are sampled at random, so the lifetime and share of a mode that is scattered mostly that way can be far off.", "Tunnelling between branches is in the conductivity, and is left out of the shares of the heat and of the medians. Tunnelling isn't calculated again for any figure in grains, with one isotope or without four-phonon scattering.", "The grains' walls are taken to scatter every phonon.", "Wavevectors q are in the reciprocal axes of the conventional cell.", "The remaining notes are on the crystal's structure and ground state.", "The gap in r²SCAN is typically 20 to 30% too narrow, by our tests."], "values": {"conductivity_W_per_m_K": 32, "conductivity_by_axis_W_per_m_K": {"a": 33, "b": 33, "c": 30}, "isotopically_pure_conductivity_W_per_m_K": 35, "conductivity_in_100_nm_grains_W_per_m_K": 9.8, "lattice_thermal_diffusivity_mm2_per_s": 17, "isochoric_heat_capacity_MJ_per_m3_K": 1.91, "heat_carriers": {"median_free_path_nm": 320, "median_speed_km_per_s": 2.8, "median_lifetime_ps": 120, "percent_of_heat_capacity_that_carries_half_the_heat": 0.87}, "frequency_below_which_heat_is_carried_cm-1": {"50%": 52, "90%": 103}, "percent_of_heat_by_frequency_cm-1": {"0 to 40": 26, "40 to 60": 36, "60 to 80": 21, "80 to 100": 7, "100 to 120": 2, "120 to 140": 4, "over 140": 4}, "percent_of_heat_by_branch": {"1": 16, "2": 16, "3": 9, "4": 13, "5": 11, "6": 7, "7 to 48": 29}, "modes_that_carry_the_most_heat": [{"branch": 4, "at": "q = (1/13, 0, 0)", "equivalent_wavevectors": 6, "frequency_cm-1": 44, "speed_km_per_s": 5.4, "lifetime_ps": 190, "percent_of_heat": 5.7}, {"branch": 5, "at": "q = (1/13, 0, 1/3)", "equivalent_wavevectors": 6, "frequency_cm-1": 46, "speed_km_per_s": 5.0, "lifetime_ps": 210, "percent_of_heat": 4.5}, {"branch": 6, "at": "q = (0, 1/13, 1/3)", "equivalent_wavevectors": 6, "frequency_cm-1": 52, "speed_km_per_s": 5.5, "lifetime_ps": 160, "percent_of_heat": 4.1}, {"branch": 2, "at": "q = (1/13, 0, 0)", "equivalent_wavevectors": 6, "frequency_cm-1": 23, "speed_km_per_s": 2.9, "lifetime_ps": 390, "percent_of_heat": 3.4}, {"branch": 1, "at": "q = (1/13, 0, 0)", "equivalent_wavevectors": 6, "frequency_cm-1": 22, "speed_km_per_s": 2.8, "lifetime_ps": 380, "percent_of_heat": 3.1}, {"branch": 2, "at": "q = (0, 1/13, 1/3)", "equivalent_wavevectors": 6, "frequency_cm-1": 25, "speed_km_per_s": 3.2, "lifetime_ps": 350, "percent_of_heat": 3.1}, {"branch": 1, "at": "q = (1/13, 0, 1/3)", "equivalent_wavevectors": 6, "frequency_cm-1": 28, "speed_km_per_s": 3.0, "lifetime_ps": 330, "percent_of_heat": 2.6}, {"branch": 1, "at": "q = (0, 1/13, 1/3)", "equivalent_wavevectors": 6, "frequency_cm-1": 23, "speed_km_per_s": 2.5, "lifetime_ps": 390, "percent_of_heat": 2.0}], "heat_capacity_weighted_anharmonic_linewidth_percent_of_frequency": 1.8, "cubic_forces_at_classical_thermal_displacements_percent_of_harmonic": 21, "four_phonon_percent_of_heat_carrying_phonons_scattering": 17, "tunnelling_percent_of_conductivity": 1}, "measured": ["Measured on ZnS (cubic, F-43m): thermal conductivity 27 W/(m K) (single crystal, undoped).", "Measured on ZnS (wurtzite, P63mc): thermal conductivity 27 W/(m K) (in the basal plane).", "Measured on ZnS (F-43m): thermal conductivity 27 W/(m K) (m-ZnS grade).", "Measured on ZnS (phase not stated): thermal conductivity 26 W/(m K) (300 K).", "Measured on ZnS (phase not stated): thermal conductivity 0.27 W/(cm K) (300 K, pulse method).", "Measured on ZnS (cubic, F-43m): thermal conductivity 0.27 W/(cm K) (300 K)."], "structure": {"cell": {"a": 3.81, "c": 24.913}, "sites": [["Zn", "1a", 0, 0, 0], ["Zn", "1a", 0, 0, 0.2504], ["Zn", "1a", 0, 0, 0.6253], ["Zn", "1b", "1/3", "2/3", 0.1251], ["Zn", "1b", "1/3", "2/3", 0.3755], ["Zn", "1b", "1/3", "2/3", 0.7502], ["Zn", "1c", "2/3", "1/3", 0.5004], ["Zn", "1c", "2/3", "1/3", 0.8751], ["S", "1a", 0, 0, 0.0937], ["S", "1a", 0, 0, 0.3442], ["S", "1a", 0, 0, 0.7189], ["S", "1b", "1/3", "2/3", 0.2189], ["S", "1b", "1/3", "2/3", 0.4691], ["S", "1b", "1/3", "2/3", 0.8439], ["S", "1c", "2/3", "1/3", 0.594], ["S", "1c", "2/3", "1/3", 0.9688]], "relaxed_in": "r²SCAN", "starting_structure": "a calculated one from the Materials Project"}, "ground_state": {"method": "r²SCAN", "program": "dft", "energy_above_hull_meV_per_atom": 0, "magnetic_order": "none"}, "notes_on_the_results": {"notes": ["The conductivity would be 22% higher without four-phonon scattering, and 1% lower in the relaxation-time approximation.", "Our own correction for the longest sound waves, which phono3py's mesh samples poorly, gives 14% of the conductivity.", "A separate calculation of its harmonic spectrum, by frozen waves, found no imaginary mode at its own wavevectors."]}, "run_times": {"this_property": ["Drawing of randomly displaced supercells: 2 s on 4 vCPUs (Intel Xeon).", "r²SCAN single point, 90 runs: from 17 s (48 atoms, 9 k-points) to 2.3 min (80 atoms, 12 k-points) on 16 vCPUs, summing to 69 min.", "r²SCAN DFPT permittivity and Born charges with their ground state (16 atoms, 98 k-points, 288-point k-mesh for the field's response in a reduced basis): 2.2 min on 16 vCPUs (AMD EPYC).", "phono3py and FourPhonon, phonon Boltzmann transport with three-phonon scattering and randomly sampled four-phonon processes, after a fit of force constants to given forces (16 atoms, 507 three-phonon q-points): 7.6 min on 16 vCPUs (AMD EPYC).", "Together these used 21 vCPU-hours."]}}